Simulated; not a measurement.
{"formula": "ZrRh3", "space_group": "Pm-3m", "property": "relaxed structure and ground state", "method": {"name": "revPBE", "program": "dft", "in_general": "The crystal is relaxed with density functional theory in a plane-wave PAW code, using revPBE, a GGA functional, with spin. DFT starts from a learned potential's guess (PET-MAD or PET-OMat) where that lies near the starting structure, and from the starting structure too where the guess goes far. A few collinear magnetic orders are tried wherever a moment survives, and the relaxation keeps the starting symmetry unless such an order lowers it. All this is at 0 K, for perfectly ordered crystals, without zero-point energy, spin–orbit coupling, a Hubbard U or long-range dispersion forces."}, "values": {"volume_Å3_per_atom": 15.68, "density_g_per_cm3": 10.59, "formation_energy_eV_per_atom": -0.687, "band_gap_eV": 0.0, "magnetic_order": "none"}, "structure": {"cell": {"a": 3.973}, "sites": [["Zr", "1a", 0, 0, 0], ["Rh", "3c", 0, 0.5, 0.5]], "relaxed_in": "revPBE", "starting_structure": "a measured one from the Crystallography Open Database", "before_relaxation": {"space_group": "Pm-3m", "cell": {"a": 3.92}, "sites": [["Zr", "1a", 0, 0, 0], ["Rh", "3c", 0, 0.5, 0.5]]}}, "measured": ["Measured at an unlisted temperature: a = 3.920 Å (Institute of Physics Conference Series 37, 85, 1978; COD 1539035). The relaxed volume is 4.1% larger."], "notes_on_the_results": {"notes": ["Relaxed ZrRh₃: space group Pm-3m, 4 atoms in the primitive cell, 15.68 Å³ per atom, 10.59 g/cm³", "Neighbours: Zr has 12 Rh at 2.81 Å [cuboctahedron]. Rh has 4 Zr at 2.81 Å and 8 Rh at 2.81 Å [cuboctahedron]. The shortest Zr–Zr distance is 3.97 Å.", "Formation energy: −0.687 eV per atom, from hcp Zr (space group P6_3/mmc) and fcc Rh (space group Fm-3m).", "Magnetism: no moments. No lower state came from starting with parallel or opposed spins.", "Band gap (revPBE): none, so it is a metal. The density of states at the Fermi level, averaged over about 0.1 eV, is 0.94 per eV per atom."]}, "run_times": {"this_calculation": ["revPBE single point, 11 runs: from 1 s (4 atoms, 500 k-points, light settings) to 15 s (8 atoms, 432 k-points, spin-polarised, light settings) on 4 vCPUs (AMD EPYC), summing to 46 s.", "revPBE relaxation, 2 runs (4 atoms): 5 s (686 k-points, 5 steps) and 13 s (3,456 k-points, 4 steps) on 4 vCPUs (AMD EPYC).", "revPBE single point with band energies (4 atoms, 686 k-points, bands at 140 k-points): 2 s on 4 vCPUs (AMD EPYC).", "Together these used 4.4 vCPU-minutes."]}}